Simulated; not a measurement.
{"formula": "AgIO4", "space_group": "I4_1/a", "property": "elastic stiffness", "method": {"name": "r²SCAN, from the stresses under strains of about 1% with the atoms relaxed, at 0 K", "program": "dft", "known_error": "In our tests of r²SCAN on semiconductors and insulators without moments, the bulk modulus was typically 6% from the measured one (167 crystals), and the shear modulus 4%, mostly too high (57). The strained cells have tetrahedra with Blöchl's correction."}, "notes": ["The constants are the independent ones, in Voigt's notation, with x along a and y in the plane of a and b.", "The first three moduli are a polycrystal's, as Hill's means of Reuss's and Voigt's bounds, and they give the sound speeds and the Debye temperature. The hydrostatic bulk modulus is a single crystal's, in the limit of zero pressure. The minimum conductivity is Cahill's estimate of what vibrations alone would carry in the same solid fully disordered, at high temperature, and isn't the crystal's.", "An elastically stable crystal can still have unstable vibrations.", "The values leave out spin–orbit coupling.", "The remaining notes are on the crystal's structure and ground state.", "A real form can lie above another if it is made at high pressure or temperature. DFT can also misrank two forms, as r²SCAN puts rutile above anatase, and hcp Co above bcc.", "r²SCAN puts Cu's and Ag's filled d levels too high, so such a compound's gap is typically 0.8 to 1.5 eV too narrow, and can close."], "caution": "The crystal's structure or ground state is in some doubt; see the notes after the results.", "values": {"bulk_modulus_GPa": 52.5, "shear_modulus_GPa": 14.8, "young_modulus_GPa": 40.6, "poisson_ratio": 0.37, "elastically_stable": true, "elastic_constants_GPa": {"C11": 79.6, "C12": 43.6, "C13": 41.7, "C33": 63.2, "C44": 13.8, "C66": 15.4, "C16": -2.7}, "density_g_per_cm3": 5.82, "hydrostatic_bulk_modulus_GPa": 52.0, "bulk_modulus_bounds_GPa": [52.0, 52.9], "shear_modulus_bounds_GPa": [14.6, 15.0], "universal_anisotropy_index": 0.13, "bulk_over_shear_modulus": 3.55, "young_moduli_along_x_y_z_GPa": [46.3, 46.3, 35.0], "linear_compressibilities_along_x_y_z_per_TPa": [4.99, 4.99, 9.24], "longitudinal_sound_speed_km_per_s": 3.52, "transverse_sound_speed_km_per_s": 1.59, "mean_sound_speed_km_per_s": 1.8, "debye_temperature_K": 221, "minimum_lattice_thermal_conductivity_W_per_m_K": 0.64}, "measured": ["Measured: density 5.57 g/cm³."], "structure": {"origin_choice": 2, "cell": {"a": 5.359, "c": 11.878}, "sites": [["Ag", "4a", 0, 0.25, 0.125], ["I", "4b", 0, 0.25, 0.625], ["O", "16f", 0.1499, 0.0125, 0.7071]], "relaxed_in": "r²SCAN", "starting_structure": "a calculated one from the Materials Project"}, "ground_state": {"method": "r²SCAN", "program": "dft", "energy_above_hull_meV_per_atom": 147, "magnetic_order": "none"}, "notes_on_the_results": {"notes": ["The remaining notes are on the crystal's structure and ground state.", "Another structure of this formula, one built by analogy with a form of CuIO₄, in space group Pnma, lies 28 meV per atom below the crystal."]}, "run_times": {"this_property": ["r²SCAN relaxation in a fixed cell for the elastic constants, 4 runs (12 atoms, 13×13×13 k-mesh): from 47 s (5 steps) to 53 s (6 steps) on 16 vCPUs (AMD EPYC), summing to 3.4 min."]}}